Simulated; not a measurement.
{"property": "binding of a point defect to a dislocation", "host": "GaAs", "host_structure": "zinc-blende", "dislocation": "90° Shockley partial", "burgers_vector": "1/6⟨112⟩, 2.31 Å long", "line": "⟨110⟩", "glide_plane": "{111}", "core": "Ga core", "form": "glide set, with the double-period reconstruction", "defect": "Mg in place of Ga", "series": ["Substitutes for Ga, and its vacancy, at the 90° Shockley partial (Ga core; double period) in GaAs, by defect", "Mg in place of Ga at the dislocations of GaAs, by dislocation"], "definition": "The defect's energy in the perfect crystal less that at its best place found at the core, each over the same cell without it, so that a positive value means attraction. The defect is defined by the atoms added and removed, and may take any shape. The main value has the Fermi level at the middle of each method's own gap, and on each side the charge that HSE06 makes stable there, among those found. The cores' own bands keep their filling.", "cell": "A periodic cell of 576 atoms, 16.0 Å long along the line, has two straight dislocations of opposite sign, joined by a ribbon of intrinsic stacking fault. Each lies 20 Å from the nearest other, and the cell was strained to cancel its mean stress, except along the line. The two cores are chemically unlike, and can carry opposite charges, which shifts each one's electrostatic potential. One dislocation takes the defect.", "method": "Plane-wave PAW DFT in our DFT code, at 0 K, with no vibrations or spin–orbit coupling. Every run has a cutoff of 330 eV (the middle of its fade, and below the program's default for many elements), with our DFT code's larger frozen core for As, and Gaussian smearing of 0.01 eV. r²SCAN relaxed the structures, at its own lattice. The values in HSE06 and a dielectric-dependent r²SCAN hybrid (8.6% exact exchange, which is 1/ε∞ in r²SCAN) are single points on those. Each supercell's energy follows our DFT code's search for lower electronic states, magnetic ones included. The reference is a perfect supercell of 576 atoms with the same length along the line. Forces are under 0.02 eV/Å, at the k-point (¼, ¼, ¼). Charged cells have Kumagai and Oba's correction, with r²SCAN's static permittivity (a mean of 13.7), and the two cells are aligned by the potential at the atoms farthest from the cores. A charge counts only where our own test finds its carriers bound to the defect, and not spread through the cell or along a core. A carrier that only a hybrid's own relaxation would trap is missed.", "search": "At the core the learned potential PET-MAD made 64 relaxations, from unlike sites and from random leaps. At each charge of the main search another learned potential relaxed 44 starts. DFT relaxed 22 structures: the lowest of those and some sites picked for their strain or bonding, and at other charges its own lowest and some with a bond opened. The perfect crystal was searched likewise, with 3 in DFT.", "known_errors": "This kind of calculation missed its small check against measurements. In Si, r²SCAN binds neutral O 44% and neutral B 90% more strongly than measured, and neutral Au 53% more weakly, though measurements average over sites. A weaker check of sites, mostly against images of nitride alloys, passed with 9 of 10: in eight cases in GaN, AlN and diamond (four from one experiment) r²SCAN puts the solute on the observed side of the core, as its size alone would, and in GaN it picks the dislocation that gathers more Al, but not the one that gathers more Mg. Binding energies in other hosts, and the charge levels, are unchecked. In 15 repeats, a cell with 1.8 times the atoms changed r²SCAN's binding by 0.025 eV (3%) on average, and by up to 0.08 eV (20%) for a charged dopant in GaAs. In 5, a longer line changed it by 0.016 eV (1%) on average. In 29 random cases, two searches from different seeds, one twice as wide and neither with exchanges of atoms, gave main values within 0.05 eV in 25. For a vacancy and an interstitial in SiC they differed by 0.6 and 0.7 eV (19 and 66%). In 6 cases the energy at some charge differed by over 0.1 eV, so the other charges and the levels are less sure. On 67 bindings in 14 semiconductors, r²SCAN in VASP differed by 0.024 eV (2%) on average, and at most by 0.18 eV (43%), for Cu in InP. That leaves out five in which VASP ended in another spin state, and those in which it gave no value. In 58 tests of r²SCAN, PBEsol and RPBE on small cells, these settings gave forces within 0.5% of those at 600 eV with the default cores.", "doubts": ["A charged defect's binding here includes the electrostatic potential of a charged line, which depends on the distance to the other core, and in a real crystal on its screening."], "charge": {"at_the_core": 1, "in_the_perfect_crystal": -1}, "binding_energy_eV": {"r²SCAN": 0.24, "HSE06": 0.35, "dielectric-dependent r²SCAN hybrid": 0.24}, "agreement": "All find attraction. They span 0.11 eV, or 40% of their mean size.", "by_charge": {"+3": {"r²SCAN at the core": "3 As at 2.54–2.55 Å, 0.0 μB, but not stable while the clean core is neutral, so the core itself may hold these carriers", "r²SCAN in the perfect crystal": "not calculated"}, "+2": {"r²SCAN at the core": "4 As at 2.55–3.02 Å, 1.0 μB, but not stable while the clean core is neutral, so the core itself may hold these carriers", "r²SCAN in the perfect crystal": "not calculated"}, "+1": {"r²SCAN at the core": "4 As at 2.55–3.03 Å, 0.0 μB", "r²SCAN in the perfect crystal": "leaves holes in a band"}, "0": {"r²SCAN at the core": "4 As at 2.58–2.60 Å, 1.0 μB", "r²SCAN in the perfect crystal": "leaves holes in a band"}, "−1": {"r²SCAN at the core": "4 As at 2.57–2.62 Å, 0.0 μB", "r²SCAN in the perfect crystal": "4 As at 2.54 Å, 0.0 μB", "binding_eV": {"r²SCAN": 0.23, "HSE06": 0.22}}}, "charge_levels": {"about": "Transitions between the charges that count, in eV above the perfect crystal's valence edge, so with no shallow, hydrogen-like ones. HSE06 has only the charges that r²SCAN makes stable in or near its gap, at the core or in the crystal. The core's are given only within the window in which the clean core stays neutral, as judged by the clean array's bands and by opening a bond to trap two carriers. Here it's narrowed by a deeper trap, which separate runs found by relaxing a guest's charged form without the guest.", "r²SCAN": {"crystal's_gap": 0.96, "in_the_perfect_crystal": "none found", "window": [0.25, 0.82], "at_the_core": {"+1/−1": 0.48}, "binding_eV_with_the_Fermi_level_at_the_window's_ends": [0.69, 0.23]}, "HSE06": {"crystal's_gap": 1.36, "in_the_perfect_crystal": "none found", "window": [0.48, 1.19], "at_the_core": {"+1/−1": 0.74}, "binding_eV_with_the_Fermi_level_at_the_window's_ends": [0.75, 0.22]}}, "by_place": {"about": "r²SCAN's binding at each unlike place that it relaxed, with the charge −1 there and in the perfect crystal. It leaves out 2 where the defect didn't hold that charge or the other dislocation changed, which may be lower.", "columns": ["x from the core's middle (Å)", "y", "the clean site's volume (% over the crystal's)", "nearest atoms", "binding (eV)"], "rows": [[-0.2, -2.8, 6.9, "4 As at 2.57–2.62 Å", 0.23], [0.0, -2.7, 5.7, "4 As at 2.56–2.65 Å", 0.13], [9.2, -9.4, 0.1, "4 As at 2.53–2.54 Å", 0.01, "between the dislocations"], [2.1, 3.8, -5.1, "4 As at 2.51–2.53 Å", -0.59]]}, "structures_in_r²SCAN": {"about": "Of the main states. Atoms are given in Å from the guest, with z along the line, and at the core y normal to {111}. The crystal's nearest neighbours are 2.45 Å apart. A Löwdin charge depends on its basis, and suits only a comparison of the two places.", "clean_core": {"period_ang": 8.02, "in_8.02_ang_of_line": {"rings_of_3_4_5_or_7_atoms": {"5": 4, "7": 8}, "atoms_without_their_four_usual_neighbours": {"Ga bonded to 3 As and 1 Ga": 4}}, "shortest_and_longest_bonds_ang": {"Ga–As": [2.4, 2.6], "Ga–Ga": [2.47, 2.47]}, "least_and_greatest_bond_angle_deg": [92, 136]}, "at_the_core": {"ang_from_the_core's_middle": 2.6, "side": "level with its middle", "clean_site's_Voronoi_volume_percent_over_the_crystal's": 3.8, "clean_site's_neighbours": {"As": 3, "Ga": 1}, "electron's_potential_energy_at_the_clean_site_over_the_far_atoms'_eV": 0.72, "nearest_atoms": "4 As at 2.55–3.03 Å", "ang_off_its_site": 0.51, "host_atoms_that_moved_over_0.3_bonds": 1, "Lowdin_charge_e": 1.43, "moment_added_to_the_cell_muB": 0.0, "charge_correction_eV": 0.05, "atoms": ["Mg 0.00 0.00 0.00", "As 1.46 -0.89 -1.89", "As 0.69 2.47 0.06", "As 1.39 -0.86 2.04", "As -2.92 -0.78 -0.19", "Ga -2.59 0.20 2.00", "Ga -0.31 3.30 -1.96", "Ga -0.32 3.32 2.06", "Ga 1.13 -3.30 -1.93", "Ga 0.56 -0.10 -3.96", "Ga 1.12 -3.29 2.09", "As -2.61 2.52 -2.01", "Ga 0.51 -0.06 4.13", "Ga -3.21 0.23 -2.68", "Ga -2.64 -3.27 0.05", "Ga 3.80 -0.08 -1.91", "As -2.67 2.59 2.07", "Ga 3.75 -0.08 2.06", "Ga 2.99 3.23 0.08"]}, "in_the_perfect_crystal": {"nearest_atoms": "4 As at 2.54 Å", "ang_off_its_site": 0.0, "host_atoms_that_moved_over_0.3_bonds": 0, "Lowdin_charge_e": 1.43, "moment_added_to_the_cell_muB": 0.0, "charge_correction_eV": 0.05, "atoms": ["Mg 0.00 0.00 0.00", "As 1.20 -0.85 2.07", "As 1.20 -0.85 -2.07", "As -2.39 -0.85 0.00", "As 0.00 2.54 0.00", "Ga 0.03 -0.02 -4.01", "Ga 0.03 -0.02 4.01", "Ga -3.49 -0.02 -1.99", "Ga -1.14 3.30 -1.99", "Ga -3.49 -0.02 1.99", "Ga -1.14 3.30 1.99", "Ga -2.35 -3.27 0.00", "Ga 2.30 3.30 0.00", "Ga 3.47 -0.02 -2.03", "Ga 3.47 -0.02 2.03", "Ga 1.18 -3.27 -2.03", "Ga 1.18 -3.27 2.03"]}}, "run_times": ["r²SCAN relaxation of the host alone in the dipole's cell, with a search for lower electronic states, in our DFT code (576 atoms): 49 s on one H100.", "a search of a defect's sites and shapes, with the learned potential PET-MAD, 2 runs (576 atoms): 307 to 331 s each on 16 vCPUs (AMD EPYC).", "r²SCAN relaxation of the defect in the dipole's cell, with a search for lower electronic states, in our DFT code, 15 runs (576 atoms): 45 to 305 s each on one H200.", "relaxations with a learned potential, and not DFT, 8 runs (576 atoms): 4 to 14 s each on one shared H100.", "r²SCAN relaxation of the defect in the dipole's cell, with a search for lower electronic states, in our DFT code, 7 runs (576 atoms): 49 to 147 s each on one H100.", "r²SCAN relaxation of the host after the guest has left, in the dipole's cell, with a search for lower electronic states, in our DFT code, 2 runs (576 atoms): 56 to 74 s each on one H100.", "r²SCAN relaxation of the host after the guest has left, in the dipole's cell, with a search for lower electronic states, in our DFT code (576 atoms): 57 s on one H200.", "HSE06 single point of the defect in the dipole's cell, with a search for lower electronic states, in our DFT code, 2 runs (576 atoms): 118 to 119 s each on one H100.", "HSE06 single point of the host alone in the dipole's cell, with a search for lower electronic states, in our DFT code (576 atoms): 87 s on one H200.", "HSE06 single point of the defect in the dipole's cell, with a search for lower electronic states, in our DFT code (576 atoms): 112 s on one H200.", "r²SCAN relaxation of carriers that the clean core traps, in the dipole's cell, with a search for lower electronic states, in our DFT code, 2 runs (576 atoms): 49 to 93 s each on one H200.", "HSE06 single point of carriers that the clean core traps, in the dipole's cell, with a search for lower electronic states, in our DFT code (576 atoms): 87 s on one H200.", "dielectric-dependent r²SCAN hybrid single point of the defect in the dipole's cell, with a search for lower electronic states, in our DFT code (576 atoms): 126 s on one H200.", "dielectric-dependent r²SCAN hybrid single point of the host alone in the dipole's cell, with a search for lower electronic states, in our DFT code (576 atoms): 120 s on one H200.", "r²SCAN relaxation of the host alone in the perfect supercell, with a search for lower electronic states, in our DFT code (576 atoms): 41 s on one H100.", "r²SCAN relaxation of the defect in the perfect supercell, with a search for lower electronic states, in our DFT code, 2 runs (576 atoms): 45 to 92 s each on one H200.", "r²SCAN relaxation of the defect in the perfect supercell, with a search for lower electronic states, in our DFT code (576 atoms): 62 s on one H100.", "HSE06 single point of the defect in the perfect supercell, with a search for lower electronic states, in our DFT code (576 atoms): 100 s on one H200.", "HSE06 single point of the host alone in the perfect supercell, with a search for lower electronic states, in our DFT code (576 atoms): 87 s on one H200.", "dielectric-dependent r²SCAN hybrid single point of the defect in the perfect supercell, with a search for lower electronic states, in our DFT code (576 atoms): 122 s on one H200.", "dielectric-dependent r²SCAN hybrid single point of the host alone in the perfect supercell, with a search for lower electronic states, in our DFT code (576 atoms): 114 s on one H200."]}